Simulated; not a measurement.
{"formula": "GeIrSe", "space_group": "P2_1", "property": "point defect", "of": {"defect": "Ge vacancy", "site": ["Ge", "2a", 0.1481, 0, 0.1285]}, "method": {"name": "r²SCAN supercell at one k-point, searched from several starting structures in PBEsol, corrected for its size, and set against HSE06's band edges", "program": "VASP 6.6.1, with our DFT code for the band edges and the permittivity, and pydefect 0.10.1 for the correction"}, "notes": ["Each charge's spin was chosen at a k-point that splits degenerate levels, and in PBEsol unless another came close there, so a higher one may be the true one.", "The remaining notes are on the crystal's structure and ground state.", "With spin–orbit coupling a gap in r²SCAN is usually too narrow, so it needn't be nearer the real one than the gap without."], "caution": "Some of these results are doubtful; see the notes after them.", "values": {"host_band_gap_eV": 1.35, "stable_charges": [1, 0, -1], "further_charges_may_be_stable": true, "transition_levels": [{"charges": "+1/0", "above_valence_band_eV": 0.27, "below_conduction_band_eV": 1.09}, {"charges": "0/-1", "above_valence_band_eV": 1.03, "below_conduction_band_eV": 0.32}], "formation_energy_with_fermi_level_at_valence_band_top_eV": {"+1": 2.54, "0": 2.81, "-1": 3.83}, "formation_energy_with_fermi_level_in_mid_gap_eV": 2.81, "growth_for_these_energies": {"favours_the_defect": "most", "chemical_potentials_from_elements_at_0_K_eV": {"Ge": -0.77}, "in_equilibrium_with": ["elemental Ir", "solid Ge₃Ir₂Se₃ from the Materials Project", "solid IrSe₂ from the Materials Project"]}, "opposite_growth": {"chemical_potentials_from_elements_at_0_K_eV": {"Ge": -0.67}, "in_equilibrium_with": ["elemental Ir", "solid IrGe from the Materials Project"], "adds_to_formation_energy_eV": 0.1}, "unpaired_electrons": {"+1": 1, "0": null, "-1": 1}}, "structure": {"cell": {"a": 6.167, "b": 6.13, "c": 6.267, "beta": 113.92}, "sites": [["Ge", "2a", 0.1481, 0, 0.1285], ["Ge", "2a", 0.345, 0.494, 0.4279], ["Ir", "2a", 0.2708, 0.139, 0.5432], ["Ir", "2a", 0.2771, 0.64, 0.0442], ["Se", "2a", 0.1539, 0.7529, 0.6243], ["Se", "2a", 0.3368, 0.2591, 0.9382]], "relaxed_in": "r²SCAN", "starting_structure": "a calculated one from the Alexandria database"}, "ground_state": {"method": "r²SCAN", "program": "our DFT code", "energy_above_hull_meV_per_atom": 43, "magnetic_order": "none"}, "notes_on_the_results": {"notes": ["Charges from +2 to −4 were calculated, in a supercell of 72 atoms whose images lie 11.5 Å apart. There, at one mean-value k-point, away from Γ, VASP relaxed 22 defect structures with PBEsol, and then, with r²SCAN, the best at each charge that the defect held. A relaxation stops, often at its first step in the second functional, once it is predicted to gain under 4 meV more in the first or 8 meV in the second, and that gain is counted. One that runs out of steps may have up to 50 meV left. The size correction (after Kumagai and Oba) uses a static permittivity of 24 to 25 by axis. Of two sites it is on the one that is lowest at a charge of 0, by 0.48 eV in PBEsol. Its other charges were started only there, and on another site its levels may differ.", "Aligned by the mean electrostatic potential, HSE06's valence-band top lies 0.24 eV below r²SCAN's, and its conduction-band bottom 0.16 eV above r²SCAN's, whose gap is 0.96 eV with the supercell's settings. These values leave out spin–orbit coupling, which narrows the ground state's gap by 0.14 eV. Unless it is said below, a deep level stays put while those edges move, so its depth changes by that edge's shift.", "At a charge of +1 the hole has a wide orbital made of the band's own states, so that hole's energy is counted from the valence-band top, and moves with it from r²SCAN to HSE06. At a charge of −1 the electron has a wide orbital made of the band's own states, so that electron's energy is counted from the conduction-band bottom, and moves with it from r²SCAN to HSE06.", "At a charge of 0, its 3 nearest Ir (at first 2.47 to 2.55 Å away) move about 0.05 Å outwards, and its nearest Se (at first 2.53 Å away) moves about 0.2 Å inwards. At a charge of −1, with one unpaired electron and 53% of the atoms' spin on two Ir, its 3 nearest Ir (at first 2.47 to 2.55 Å away) move about 0.1 Å outwards, and its nearest Se (at first 2.53 Å away) moves about 0.2 Å inwards. At a charge of +1, with one unpaired electron and 38% of the atoms' spin on two Ir, its 3 nearest Ir (at first 2.47 to 2.55 Å away) move about 0.1 Å outwards, and its nearest Se (at first 2.53 Å away) moves about 0.2 Å inwards.", "These energies put the crystal 2 meV per atom above its competing phases of other formulas, which is within the functional's error, so it is taken as level with them, which narrows the chemical potentials' range or fixes them.", "The following capture's numbers are only for information, and aren't settled, since a carrier has a wide orbital, which so small a cell confines. At a charge of −1 the defect can capture a hole from the valence-band top, which frees 1.03 eV. The atoms then move, by 1.2 amu^½ Å in mass-weighted distance, and give 0.07 eV to phonons, so the emission peaks at 0.96 eV. Of that relaxation, 0.02 eV is the correction for the cell's size, mostly for the ions' polarisation beyond it. The motion and its forces are only those within the cell. They relax too little within the cell for the phonons' energy to be told from noise, but by a classical estimate the band is 0.14 eV wide at half its height at 300 K. As it came, that energy is 22 meV, for a Huang–Rhys factor of 3.0, which is only for information. The two states' parabolas cross 3.5 eV up, which is the classical barrier to capture without light. Any error in HSE06's gap passes into these energies.", "The spin isn't settled, since with two unpaired electrons the charge of 0 lies only about 0.13 eV higher than with none. This method has missed carriers that trap themselves on low-spin Co in its oxides, so it may miss one on Ir here, and a level near a band edge may in truth be deeper.", "These further numbers aren't settled. States at a charge of +2 and −2 aren't counted, since a carrier is too loosely held for this method to be trusted on its energy. If they are counted, then by r²SCAN's own states, at +2, +1, 0, −1, −2, −3 and −4, (+2/+1) lies 0.05 eV above the valence-band top, and (−1/−2) lies 0.10 eV below the conduction-band bottom. A carrier in a wide orbital is counted from its band edge there, and moves with it from r²SCAN to HSE06. The energy of so spread an electron depends on the cell. At its one k-point, the perfect crystal's lowest empty level lies 0.09 eV above the conduction-band bottom. The energy of so spread a hole depends on the cell. At its one k-point, the perfect crystal's highest filled level lies 0.05 eV below the valence-band top.", "A separate search, for the crystal's doping limits, found this defect lower, with a formation energy at the valence-band top of 4.64 eV at a charge of −2, 6.02 eV at −3 and 7.62 eV at −4, though perhaps on another site. So a stable charge or a level may be missing or wrong here.", "With the Fermi level at the valence-band top, the formation energy is 8.17 eV at a charge of −4. By these runs that charge is never stable, and in a larger cell the defect may not keep it.", "The remaining notes are on the crystal's structure and ground state.", "The crystal lies 43 meV per atom above another structure of this formula, one built by analogy with a form of IrGeAs, in space group P2_1/c.", "At its size, the gap in r²SCAN is typically 20 to 40% too narrow, by our tests, and can be under half the real one."], "on_the_method": {"known_error": "This sort of defect wasn't checked systematically, but donors' levels deeper than 0.1 eV were 0.4 eV from measured ones on average, and anion vacancies' 0.6 eV; formation energies were 0.5 eV off for Schottky and Frenkel pairs, nearly all in halides, and a like calculation of neutral oxygen vacancies was 0.8 eV off."}}, "run_times": {"this_property": ["Our DFT code, r²SCAN single point (12 atoms, 48 k-points): 11 s on 4 vCPUs (AMD EPYC).", "Our DFT code, HSE06 single point with band energies (12 atoms, 72 k-points, bands at 7 k-points): 3.8 min on 16 vCPUs (AMD EPYC).", "Our DFT code, r²SCAN single point with band energies (12 atoms, 96 k-points, bands at 4 k-points): 20 s on 4 vCPUs (AMD EPYC).", "Our DFT code, r²SCAN DFPT Γ-point phonons, permittivity and Born charges with their ground state (12 atoms, 5×5×5 k-mesh, further k-points of its own for the field's response): 2.1 min on 16 vCPUs (AMD EPYC).", "pydefect, finite-size charge corrections, 25 runs: 2 to 4 s each on 4 vCPUs, summing to 64 s.", "Its runs, timed or not, include those on the perfect crystal, and any on an element, but not those behind its hull of competing phases."]}}